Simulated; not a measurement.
{"formula": "KNaTl2Cl8", "space_group": "I-4", "property": "orbital make-up of the electronic states", "method": {"name": "r²SCAN+rVV10, with Löwdin's projections of the states", "program": "our DFT code", "known_error": "In our tests on 61 crystals, our DFT code and VASP agreed within 0.05 eV on a centre and 1 point on a share nine times in ten, but another choice of orbitals often changes a share by 10 to 60% of itself, and typically moves a centre by 0.1 eV, or by 0.3 for an early metal's d and 0.7 for a metal's p."}, "notes": ["Our DFT code projects the states on free atoms' orbitals, made orthogonal by Löwdin's method, and our own script averages over energy, so counts and shares are approximate.", "A shell's centre is the mean energy of the middle 80% of its filled states, over all its element's atoms, and its marks are the means around their 10% and 90% points. Its count includes its share of the bonds, so a formally empty shell has one too.", "Energies are from the valence-band top, and states are counted down to −17 eV. A shell may have gaps between its marks, so its centre is a mean and needn't be a level. Weight in a distant band can pull a mark far out, and the centre too.", "The shares of the highest filled and the lowest empty state are means over any states that are degenerate with them. Those within 0.3 eV can differ, since a flatter band nearby can outweigh that state.", "The rest of the states lies in shells that aren't named, such as most elements' outer s, or in no orbital, as between the atoms. Most metals' empty p shells aren't projected on, so their neighbours' counts and shares take in part of that weight.", "These states are calculated without spin–orbit coupling, which would split Tl 6p.", "The remaining notes are on the crystal's structure and ground state.", "The gap of a halide in r²SCAN+rVV10 is typically 25 to 35% too narrow, by our tests."], "values": {"filled_shells": {"K 3p": {"electrons_per_atom": 6.0, "centre_eV": -10.77, "lower_mark_eV": -10.8, "upper_mark_eV": -10.7}, "Tl 6s": {"electrons_per_atom": 1.0, "centre_eV": -5.68, "lower_mark_eV": -13.3, "upper_mark_eV": -4.8}, "Tl 6p": {"electrons_per_atom": 1.3, "centre_eV": null, "lower_mark_eV": null, "upper_mark_eV": -1.6}, "Cl 3p": {"electrons_per_atom": 5.5, "centre_eV": -1.07, "lower_mark_eV": -2.9, "upper_mark_eV": -0.2}}, "shares_within_0.3_eV_of_the_valence_band_top_percent": {"Cl 3p": 99, "the rest": 1}, "shares_within_0.3_eV_of_the_conduction_band_bottom_percent": {"Cl 3p": 43, "Tl 6s": 40, "the rest": 17}, "shares_of_the_highest_filled_state_percent": {"Cl 3p": 99, "the rest": 1}, "shares_of_the_lowest_empty_state_percent": {"Tl 6s": 39, "Cl 3p": 39, "the rest": 22}}, "structure": {"cell": {"a": 6.716, "c": 14.712}, "sites": [["K", "2a", 0, 0, 0], ["Na", "2c", 0, 0.5, 0.25], ["Tl", "2b", 0, 0, 0.5], ["Tl", "2d", 0, 0.5, 0.75], ["Cl", "8g", 0.1734, 0.2526, 0.4081], ["Cl", "8g", 0.1854, 0.7583, 0.834]], "relaxed_in": "r²SCAN+rVV10", "starting_structure": "a calculated one from the Alexandria database"}, "ground_state": {"method": "r²SCAN+rVV10", "program": "our DFT code", "energy_above_hull_meV_per_atom": 12, "magnetic_order": "none"}, "notes_on_the_results": {"notes": ["Part of Tl 6p lies far down, among the s bands, which pull its lower mark down to −13.8 eV, and can pull its centre too, which comes out at −5.96 eV, so neither is given as a value.", "The highest energy at which K 3p holds most of the states is −10.75 eV, and the next band begins 0.75 eV above that."]}, "run_times": {"this_property": ["Our DFT code, r²SCAN+rVV10 single point with density of states (12 atoms, 4×4×4 k-mesh, 9×9×9 k-mesh for the density of states): 63 s on 16 vCPUs (Intel Xeon)."]}}